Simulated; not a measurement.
{"formula": "CrFe7", "space_group": "Fm-3m", "property": "magnetic moments under pressure", "method": {"name": "r²SCAN, from cells of slightly less and more volume with the shape and atoms relaxed, at 0 K", "program": "dft", "known_error": "In our tests of r²SCAN on three strongly magnetic metals, the net moment's fall with pressure was within 12% of the measured one in two of them, but three times too small in YFe₂, and in 29 crystals whose d ln m/d ln V was 1 or more, another meta-GGA found no magnetic order in half, and typically differed by a factor of two in the rest."}, "notes": ["The remaining notes are on the crystal's structure and ground state.", "r²SCAN puts the magnetic metals Cr, Fe and Co too low in energy beside many of their compounds, so one that has been made can seem unstable, most of all where that element is among its competing phases.", "r²SCAN can give a metal moments that are too large, or that the real one lacks, and can choose the wrong order."], "caution": "Some of these results are doubtful; see the notes after them.", "values": {"log_moment_slope_with_log_volume": 0.61, "hydrostatic_bulk_modulus_GPa": 159}, "structure": {"cell": {"a": 7.3}, "sites": [["Cr", "4a", 0, 0, 0], ["Fe", "4b", 0.5, 0.5, 0.5], ["Fe", "24d", 0, 0.25, 0.25]], "relaxed_in": "r²SCAN", "starting_structure": "a calculated one from the Alexandria database"}, "ground_state": {"method": "r²SCAN", "program": "dft", "energy_above_hull_meV_per_atom": 160, "magnetic_order": "ferrimagnetic"}, "notes_on_the_results": {"notes": ["With 2% less and more volume (steps of 0.02 in ln V), and the shape and atoms relaxed, in the same magnetic order, the pressure changes by +3.34 and −3.03 GPa, which is a bulk modulus of 159 GPa.", "The integral of the spin density's size, which is 2.98 μB per atom, changes by −1.23% when squeezed and by +1.22% when stretched, so d ln m/d ln V is 0.61. The net moment changes by −0.062 and +0.068 μB per formula unit.", "Its elastic constants didn't settle whether the structure is mechanically stable, and these results are for it with its symmetry kept.", "The remaining notes are on the crystal's structure and ground state.", "Another structure of this formula, one from Alexandria in space group I4/mmm, lies 129 meV per atom below the crystal."]}, "run_times": {"this_property": ["r²SCAN relaxation in a fixed cell, 3 runs (8 atoms, 1,024 k-points, spin-polarised, 1 step): 5 to 12 s each on 16 vCPUs, summing to 26 s."]}}